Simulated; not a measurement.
{"formula": "NaAl(CO3)(OH)2", "space_group": "Imma", "property": "spin–orbit splittings at the band edges", "method": {"name": "r²SCAN with spin–orbit coupling", "program": "dft", "known_error": "In our tests on 11 semiconductors with no atom heavier than tellurium, r²SCAN's split-off energies were typically 5% under the measured ones (in Carrier and Wei, arXiv:cond-mat/0403409), while its gaps are usually too narrow, and its spin splittings have had only one test against measurement (Sakano et al., arXiv:1205.3005)."}, "notes": ["The bands, and so the gap, were made self-consistent with spin–orbit coupling, with no atom moved.", "The crystal has an inversion, which with time reversal keeps every level twofold, so no band's spins are split.", "Coordinates of k are in the reciprocal axes of the conventional cell.", "The remaining notes are on the crystal's structure and ground state.", "The gap in r²SCAN is typically 20 to 30% too narrow, by our tests."], "structure": {"cell": {"a": 5.577, "b": 6.731, "c": 10.38}, "sites": [["Na", "4a", 0, 0, 0], ["Al", "4c", 0.25, 0.25, 0.25], ["H", "8h", 0, 0.0502, 0.72], ["C", "4e", 0, 0.25, 0.4983], ["O", "4e", 0, 0.25, 0.6192], ["O", "8h", 0, 0.0677, 0.2246], ["O", "8i", 0.2018, 0.25, 0.4352]], "relaxed_in": "r²SCAN", "starting_structure": "a calculated one from the Materials Project"}, "values": {"r²SCAN_gap_without_the_coupling_eV": 5.81, "r²SCAN_gap_with_the_coupling_eV": 5.81, "valence_top_at": "near k = (0, 0, 0.75)", "conduction_bottom_at": "Γ", "valence_spin_splitting_meV": 0, "valence_spin_splitting_coefficient_α_eV_Å": 0, "conduction_spin_splitting_meV": 0, "conduction_spin_splitting_coefficient_α_eV_Å": 0}, "ground_state": {"method": "r²SCAN", "program": "dft", "energy_above_hull_meV_per_atom": 0, "magnetic_order": "none"}, "notes_on_the_results": {"notes": ["Without the coupling, neither edge is a threefold level that lies clear of the other bands, so no split-off energy is given.", "The remaining notes are on the crystal's structure and ground state.", "The crystal's relaxation began in space group Ima2 with 20 atoms in the primitive cell, and ended within 0.03 Å of the higher symmetry of space group Imma."]}, "run_times": {"this_property": ["r²SCAN+SOC single point with band energies (20 atoms, 48 k-points, with a search for the band edges over many further k-points): 16 s on 16 vCPUs (AMD EPYC)."]}}